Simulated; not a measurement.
{"formula": "Nd2TeS2", "space_group": "P-3m1", "property": "phonon spectrum", "method": {"name": "harmonic phonons by finite displacements in r²SCAN+rVV10", "program": "Our DFT code for the forces and phonopy 4.13 for the interpolation, with our own scripts for the force constants and sums", "known_error": "In our tests of r²SCAN on insulators without moments, the highest optical frequency at Γ, without any longitudinal shift, was typically 1.3% from the measured one (91 crystals) and the entropy at 298 K 1.2% (62), with nine in ten within about 6 and 4%, but one soft polar mode was 30% too low."}, "notes": ["The force constants are from frozen waves at 8 distinct wavevectors, on a superlattice that is at least 15 Å across.", "The LO–TO splitting is from Born charges and ε∞ found by perturbation theory in our DFT code with r²SCAN.", "The optical frequencies at Γ are without the shift of the longitudinal modes.", "The sums over the modes are given whether or not the crystal survives to each temperature, and leave out anharmonicity and thermal expansion.", "The sums also lack the part of the 4f electrons that are held in the core.", "An instability between the calculated wavevectors could be missed, as could a weak one to a uniform strain.", "The Debye temperature is that of a Debye spectrum with the same mean frequency, and can lie far from the usual one, which rests on the sound waves.", "The dispersion's lines are in the reciprocal axes of the conventional cell, and run from Γ up to the wave that doubles the primitive cell. A point with * is interpolated, which is least sure for the lowest branches, and can make a real mode imaginary. At ζ = 0 the longitudinal modes have their shift for that direction.", "Our tests of these vibrations against measurement had no crystal with a partly filled 4f shell in the core.", "The values leave out spin–orbit coupling.", "The remaining notes are on the crystal's structure and ground state.", "Nd is calculated as trivalent, with its 4f electrons held in the core, so their moment and levels are left out. Its PAW file is pslibrary's, regenerated with an added f projector that was set by agreement with VASP.", "The gap in r²SCAN+rVV10 is typically 20 to 30% too narrow, by our tests.", "The ground state's values with spin–orbit coupling are our DFT code's without it, plus the changes that VASP finds in r²SCAN, since our DFT code can't add it with our PAW files that hold 4f electrons in the core."], "values": {"has_imaginary_modes": false, "highest_frequency_cm-1": 310, "optical_frequencies_at_gamma_cm-1": [76, 76, 89, 89, 117, 134, 232, 246, 246, 249, 275, 275], "highest_longitudinal_frequency_at_gamma_cm-1": 310, "frequencies_at_zone_boundary_cm-1": {"A": [49, 49, 52, 52, 78, 83, 93, 93, 152, 247, 251, 251, 272, 272, 284], "L": [50, 59, 81, 81, 84, 98, 104, 129, 160, 212, 217, 234, 279, 285, 294], "M": [56, 71, 71, 85, 91, 94, 101, 137, 146, 213, 213, 233, 279, 281, 300]}, "dispersion_cm-1": {"(ζ, 0, 0)": {"ζ = 0": [0, 0, 0, 76, 76, 89, 105, 117, 134, 232, 246, 249, 275, 275, 310], "ζ = 1/8*": [19, 26, 42, 76, 84, 89, 104, 115, 132, 229, 245, 245, 275, 277, 308], "ζ = 1/4": [35, 49, 77, 77, 89, 92, 105, 112, 131, 222, 234, 239, 277, 282, 303], "ζ = 3/8*": [49, 66, 74, 86, 91, 93, 103, 129, 136, 215, 221, 234, 279, 283, 299], "ζ = 1/2": [56, 71, 71, 85, 91, 94, 101, 137, 146, 213, 213, 233, 279, 281, 300]}, "(ζ, ζ, 0)": {"ζ = 0": [0, 0, 0, 76, 76, 89, 105, 117, 134, 232, 246, 249, 275, 275, 310], "ζ = 1/6*": [41, 56, 79, 84, 87, 98, 104, 111, 132, 219, 230, 239, 277, 285, 300], "ζ = 1/4": [54, 71, 76, 88, 94, 102, 103, 127, 138, 212, 216, 232, 281, 290, 292], "ζ = 1/3*": [58, 75, 75, 91, 91, 101, 112, 136, 136, 211, 211, 228, 284, 290, 290], "ζ = 1/2": [56, 71, 71, 85, 91, 94, 101, 137, 146, 213, 213, 233, 279, 281, 300]}, "(0, 0, ζ)": {"ζ = 0": [0, 0, 0, 76, 76, 89, 89, 134, 136, 246, 246, 249, 275, 275, 284], "ζ = 1/8*": [14, 14, 21, 74, 74, 90, 90, 125, 143, 246, 246, 248, 275, 275, 284], "ζ = 1/4*": [27, 27, 42, 68, 68, 91, 91, 112, 148, 248, 248, 248, 274, 274, 284], "ζ = 3/8*": [40, 40, 60, 60, 62, 93, 93, 98, 151, 247, 250, 250, 273, 273, 284], "ζ = 1/2": [49, 49, 52, 52, 78, 83, 93, 93, 152, 247, 251, 251, 272, 272, 284]}}, "density_of_states": {"bin_width_cm-1": 20, "percent_of_modes": [0, 2, 8, 14, 16, 9, 8, 3, 0, 0, 8, 9, 3, 6, 13, 1]}, "mean_frequency_cm-1": 156, "mean_frequency_by_element_cm-1": {"Nd": 105, "Te": 91, "S": 240}, "debye_temperature_of_the_mean_frequency_K": 300, "widest_gap_cm-1": 50, "branch_groups": [{"branches": 9, "range_cm-1": [0, 160], "kinetic_energy_percent": {"Nd": 61, "Te": 33}}, {"branches": 6, "range_cm-1": [210, 310], "kinetic_energy_percent": {"S": 91}}], "zero_point_energy_meV_per_atom": 29.1, "vibrational_free_energy_meV_per_atom": {"50 K": 28, "100 K": 23, "200 K": 1, "298 K": -33, "600 K": -178, "1000 K": -429}, "vibrational_entropy_J_per_K_mol_atoms": {"50 K": 5.4, "100 K": 14.3, "200 K": 27.9, "298 K": 37.0, "600 K": 53.9, "1000 K": 66.5}, "isochoric_heat_capacity_J_per_K_mol_atoms": {"50 K": 9.3, "100 K": 16.6, "200 K": 22.0, "298 K": 23.5, "600 K": 24.6, "1000 K": 24.8}, "isochoric_specific_heat_at_298_K_J_per_g_K": 0.245, "mean_on_site_force_constant_N_per_m": {"Nd": 121, "Te": 66, "S": 116}, "rms_displacement_along_one_axis_at_298_K_Å": {"Nd": 0.096, "Te": 0.098, "S": 0.098}, "rms_displacement_along_one_axis_at_0_K_Å": {"Nd": 0.037, "Te": 0.04, "S": 0.051}, "rms_displacement_by_axis_at_298_K_Å": {"Nd": {"c": 0.095, "perpendicular to c": 0.097}, "Te": {"c": 0.089, "perpendicular to c": 0.102}, "S": {"c": 0.096, "perpendicular to c": 0.099}}}, "structure": {"cell": {"a": 4.629, "c": 7.744}, "sites": [["Nd", "2d", "1/3", "2/3", 0.2662], ["Te", "1a", 0, 0, 0], ["S", "2d", "1/3", "2/3", 0.6353]], "relaxed_in": "r²SCAN+rVV10", "starting_structure": "a measured one from the Crystallography Open Database"}, "ground_state": {"method": "r²SCAN+rVV10", "program": "our DFT code", "energy_above_hull_meV_per_atom": 2, "magnetic_order_without_4f_moments": "none"}, "notes_on_the_results": {"notes": ["The zone's boundary is listed only where a wave doubles the cell. The softest mode there has 84% of its kinetic energy on Nd and 16% on S, and moves the atoms mostly perpendicular to c."]}, "run_times": {"this_property": ["Our DFT code, r²SCAN+rVV10 single point, 7 runs (5 atoms, 192 k-points): 12 to 33 s each on 4 vCPUs (AMD EPYC), summing to 3.2 min.", "Our DFT code, r²SCAN+rVV10 single point, 33 runs: from 12 s (10 atoms, 96 k-points) to 38 s (20 atoms, 48 k-points) on 16 vCPUs (AMD EPYC), summing to 13 min.", "Our DFT code, r²SCAN DFPT permittivity and Born charges with their ground state (5 atoms, 144 k-points, 144-point k-mesh for the field's response in a reduced basis, 864-point k-mesh for the sum of the electric susceptibility): 1.8 min on 4 vCPUs (AMD EPYC).", "phonopy, phonon spectrum and thermal properties from given force constants (5 atoms): 1 s on 4 vCPUs (AMD EPYC).", "phonopy, phonon density of states from given force constants (5 atoms): 1 s on 4 vCPUs (AMD EPYC).", "phonopy, phonon dispersion from given force constants (5 atoms): 1 s on 4 vCPUs (AMD EPYC).", "Together these used 3.7 vCPU-hours."]}}